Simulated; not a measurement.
{"formula": "Ca2Pt4GaSn3", "space_group": "P-4m2", "property": "electric field gradients and quadrupole couplings", "method": {"name": "r²SCAN", "program": "dft", "known_error": "These runs use's own PAW data, which differ from the ground state's."}, "notes": ["The gradients are for atoms at rest. Vzz is the tensor's principal value of largest size. A coupling is the size of eQVzz/h, for the isotope's tabulated quadrupole moment Q (Stone, IAEA, INDC(NDS)-0833, 2021). A site's number counts its element's sites in the structure's order.", "Spin–orbit coupling is left out, which can move the gradients at and beside Pt and Sn. In our tests it moved some heavy elements' by next to nothing, and Bi's in Bi₂Se₃ by over half."], "caution": "Some of these results are doubtful; see the notes after them.", "structure": {"cell": {"a": 4.426, "c": 10.936}, "sites": [["Ca", "2g", 0, 0.5, 0.2537], ["Pt", "1a", 0, 0, 0], ["Pt", "1b", 0.5, 0.5, 0], ["Pt", "2g", 0, 0.5, 0.6284], ["Ga", "1c", 0.5, 0.5, 0.5], ["Sn", "1d", 0, 0, 0.5], ["Sn", "2g", 0, 0.5, 0.8665]], "relaxed_in": "r²SCAN", "starting_structure": "a calculated one from the Alexandria database"}, "values": {"sites": {"Ca": {"Vzz_1e21_V_per_m2": 0.94, "asymmetry": 0.12, "isotope": "43Ca", "quadrupole_coupling_size_MHz": 0.931, "highest_NQR_line_MHz": 0.199}, "Pt1": {"Vzz_1e21_V_per_m2": 3.24, "asymmetry": 0.0, "Vzz_axis": "along c"}, "Pt2": {"Vzz_1e21_V_per_m2": 3.54, "asymmetry": 0.0, "Vzz_axis": "along c"}, "Pt3": {"Vzz_1e21_V_per_m2": 7.44, "asymmetry": 0.1, "Vzz_axis": "at right angles to c"}, "Ga": {"Vzz_1e21_V_per_m2": -2.4, "asymmetry": 0.0, "isotope": "69Ga", "quadrupole_coupling_size_MHz": 9.91, "highest_NQR_line_MHz": 4.96}, "Sn1": {"Vzz_1e21_V_per_m2": -7.24, "asymmetry": 0.0}, "Sn2": {"Vzz_1e21_V_per_m2": -5.57, "asymmetry": 0.07}}}, "ground_state": {"method": "r²SCAN", "program": "dft", "energy_above_hull_meV_per_atom": 60, "magnetic_order": "none"}, "notes_on_the_results": {"notes": ["At Pt1, a coarser mesh of k-points changes the gradient by 7%.", "At Pt2, a coarser mesh of k-points changes the gradient by 8%.", "By Löwdin's projections in the DFT code, Pt1's d orbitals hold 9.12 electrons, and dxy + dx²−y² − (dxz + dyz)/2 − dz² is −0.03, with z along the axis of Vzz; Pt2's d orbitals hold 9.12 electrons, and dxy + dx²−y² − (dxz + dyz)/2 − dz² is −0.02, with z along the axis of Vzz; Pt3's d orbitals hold 9.10 electrons, and dxy + dx²−y² − (dxz + dyz)/2 − dz² is +0.01, with z along the axis of Vzz. These counts move charge from anions to cations, so they compare only between sites with like neighbours, and to about 0.03 electron. A positive imbalance makes Vzz more positive, but uneven p orbitals, which aren't counted, often outweigh it.", "The gradient at Pt1, Pt2 and Pt3 is what is left of large parts that cancel.", "At Ca, Ga, Sn1 and Sn2, a coarser mesh of k-points may change the gradient by up to a quarter, or by 0.04 × 10²¹ V/m² where it is small.", "We haven't compared a gradient at Pt1, Pt2 and Pt3 with measurement, so the known error doesn't cover it."]}, "run_times": {"this_property": ["r²SCAN single point with electric field gradients (10 atoms, 1,960 k-points): 72 s on 4 vCPUs (Intel Xeon).", "r²SCAN single point with electric field gradients on a coarser k-mesh as a check (10 atoms, 800 k-points): 2.0 min on 4 vCPUs (Intel Xeon).", "r²SCAN single point (10 atoms, 384 k-points): 35 s on 4 vCPUs (AMD EPYC).", "Together these used 15 vCPU-minutes."]}}